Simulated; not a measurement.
{"formula": "GdY7O12", "space_group": "I2_12_12_1", "property": "relaxed structure and formation energy", "method": {"name": "r²SCAN", "program": "dft", "known_error": "On oxides and halides in our tests, it missed measured formation enthalpies by 0.07 eV per atom and volumes by 1% on average. Its competing phases and elements may have used any of our builds. Put on one zero, their energies agreed within 0.13 meV per atom in nine of ten, but about one magnetic run in fifty ended in another state."}, "notes": ["A learned potential took the relaxation's first steps, and DFT finished it. No distortion of lower symmetry was looked for, except any that an order of spins or orbitals brings, so the crystal may be unstable against one.", "The hull is built from a list of measured and predicted phases of these elements, in the same method. Most of those were relaxed by a learned potential and then loosely by DFT, which in a few left the potential's cell as it was.", "In our tests the cohesive energies of 22 transition metals missed by 0.4 eV per atom on average, and a compound carries its elements' errors in proportion.", "A label such as Y1 counts that element's sites, in the structure's order.", "The formation energy is relative to ferromagnetic hcp Gd, hcp Y (ferromagnetic in r²SCAN, unlike the real metal; the moments lower that metal by about 40 meV per Y atom) and O₂ molecules.", "Our list of phases has no other structure of this formula, so none was compared.", "The gap in r²SCAN is typically 20 to 30% too narrow, by our tests.", "r²SCAN can choose the wrong magnetic order, or give one to a crystal that really has none."], "caution": "Some of these results are doubtful; see the notes after them.", "values": {"formation_energy_eV_per_atom": -3.852, "energy_above_hull_meV_per_atom": 1, "cohesive_energy_eV_per_atom": 7.2, "band_gap_eV": 4.41, "gap_is_direct": false, "least_direct_gap_eV": 4.5, "density_g_per_cm3": 5.37, "volume_Å3_per_atom": 15.03, "magnetic_order": "ferromagnetic", "kind_of_order_is_decided_in_this_method": false, "net_moment_μB_per_formula_unit": 7.0, "dimensions_of_bonding": 3, "is_polar": false, "nearest_neighbours_Å": {"Y–O": 2.25, "Gd–O": 2.28}, "neighbours": {"Gd": "6 O (2 at 2.28, 2 at 2.30 and 2 at 2.36 Å)", "Y1, Y2, Y3, Y4, Y5 and Y6": "6 O at 2.25 to 2.34 Å", "O1, O3 and O5": "4 Y at 2.25 to 2.34 Å", "O2, O4 and O6": "3 Y at 2.25 to 2.34 Å and 1 Gd at 2.28 to 2.36 Å"}, "shortest_distances_of_other_pairs_Å": {"Y–Y": 3.52, "Gd–Y": 3.54}, "lowest_mixture_of_other_formulas": [{"formula": "Y2O3", "space_group": "Ia-3", "share_of_atoms": 0.875, "formation_energy_eV_per_atom": -3.871, "structure_is_from": "the Materials Project"}, {"formula": "Gd2O3", "space_group": "Ia-3", "share_of_atoms": 0.125, "formation_energy_eV_per_atom": -3.722, "structure_is_from": "the Materials Project"}], "energy_above_that_mixture_meV_per_atom": 1}, "structure": {"cell": {"a": 10.63, "b": 10.633, "c": 10.639}, "sites": [["Gd", "4c", 0, 0.25, 0.2181], ["Y", "4a", 0.2832, 0, 0.25], ["Y", "4a", 0.7816, 0, 0.25], ["Y", "4b", 0.25, 0.2167, 0], ["Y", "4b", 0.25, 0.7176, 0], ["Y", "4c", 0, 0.25, 0.7174], ["Y", "8d", 0.0007, 0.4998, 0.9988], ["O", "8d", 0.0982, 0.1408, 0.8698], ["O", "8d", 0.0996, 0.3608, 0.3718], ["O", "8d", 0.1297, 0.4012, 0.6414], ["O", "8d", 0.1307, 0.0963, 0.139], ["O", "8d", 0.1404, 0.13, 0.5985], ["O", "8d", 0.1423, 0.3706, 0.0979]], "relaxed_in": "r²SCAN", "before_relaxation": {"source": "a guess, made by putting other elements into another crystal's structure, and relaxing or resizing it with learned potentials", "space_group": "I2_12_12_1", "cell": {"a": 10.629, "b": 10.63, "c": 10.633}, "sites": [["Gd", "4c", 0, 0.25, 0.2177], ["Y", "4a", 0.2836, 0, 0.25], ["Y", "4a", 0.7818, 0, 0.25], ["Y", "4b", 0.25, 0.2166, 0], ["Y", "4b", 0.25, 0.717, 0], ["Y", "4c", 0, 0.25, 0.7171], ["Y", "8d", 0.0004, 0.4999, 0.999], ["O", "8d", 0.0979, 0.1408, 0.8696], ["O", "8d", 0.0994, 0.3608, 0.3715], ["O", "8d", 0.1299, 0.4016, 0.6413], ["O", "8d", 0.1312, 0.0962, 0.1391], ["O", "8d", 0.1405, 0.1304, 0.5983], ["O", "8d", 0.1421, 0.3706, 0.0975]]}}, "notes_on_the_results": {"notes": ["The lowest orders that were compared lie within 1 meV per magnetic atom of each other, so in this method the crystal would order only below about 10 K, if at all, unless other pairs of spins couple more strongly.", "Through its 6 O, Gd shares edges with 6 Y, and corners with 6 Y. Through its 6 O, each Y shares edges with 0 to 2 Gd and 4 to 6 Y, and corners with 0 to 2 Gd and 4 to 6 Y (Y–O–Y 124 to 126°).", "The relaxed crystal is itself among the listed phases, one built by analogy with a form of DyY₇O₁₂.", "The magnetic order is undecided, since the lowest states are too close to rank with confidence.", "The gap depends on the order: in r²SCAN and on the same k-points, another state, with opposed spins and no net moment, has a gap that is 0.08 eV wider.", "The band gap runs from the top of the valence bands at a point near k = (0.44, 0, 0) in the majority spin to the bottom of the conduction bands at Γ in the other. At their nearest, the two edges' k-points lie 0.26 Å⁻¹ apart. The least direct gap within one spin lies at Γ. Here k is in the reciprocal axes of the conventional cell."]}, "run_times": {"relaxation_and_ground_state": ["The learned potential PET-OMat, first guess at the structure, which DFT may not use (40 atoms): 11 s on 4 vCPUs (AMD EPYC).", "r²SCAN single point, 13 runs (spin-polarised): from 15 s (40 atoms, 3×3×3 k-mesh, light settings) to 93 s (80 atoms, 16 k-points, light settings) on 16 vCPUs (AMD EPYC), summing to 11 min.", "r²SCAN relaxation (40 atoms, 3×3×3 k-mesh, spin-polarised, 6 steps): 48 s on 16 vCPUs (AMD EPYC).", "r²SCAN single point with band energies, 2 runs (40 atoms, 72 k-points, spin-polarised): 86 s (bands at 23 k-points) and 2.3 min (bands at 38 k-points) on 16 vCPUs (AMD EPYC).", "Together these used 4.1 vCPU-hours."]}}